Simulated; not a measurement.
{"formula": "Ru3Al2Ge", "space_group": "Cmmm", "property": "optical response and colour of a metal", "method": {"name": "r²SCAN", "program": "dft", "known_error": "In our tests on 21 metals, its reflectance near 633 nm missed the measured one by 4 percentage points in the median, but by 19 to 28 in copper, TiN and AuAl₂, and in an earlier test by 38 in VN."}, "notes": ["The spectrum is that of independent particles, without local fields or spin–orbit coupling. The free electrons' damping isn't calculated, but taken as 0.1 eV. The transitions between bands are smeared by 0.1 eV, and their lifetimes, which would smooth peaks and dips, are left out.", "A reflectance is a flat surface's at normal incidence, and the colour is that of its mirror reflection in daylight. They and ε are means over polarisations. The film is free-standing and has that mean ε, and the sunlight is AM1.5G. The sphere is far smaller than the wavelength, and a value for a range is a mean over photon energy. The dip is the lowest clear local minimum from 390 to 750 nm, and its place is only rough.", "The lowest plasmon is taken as the first energy at which ε₁ rises through zero with an ε₂ under 2, or under 5 if that zero is sharp. The strongest peak of energy loss can lie far higher. Over 8 eV ε₁ often grazes zero, so the plasmon can be many eV wide, and another zero could have counted. Its energy hasn't been tested against measurement."], "structure": {"cell": {"a": 4.216, "b": 12.645, "c": 2.99}, "sites": [["Ru", "2a", 0, 0, 0], ["Ru", "4i", 0, 0.3376, 0], ["Al", "4j", 0, 0.171, 0.5], ["Ge", "2c", 0.5, 0, 0.5]], "relaxed_in": "r²SCAN", "starting_structure": "a calculated one from the Alexandria database"}, "values": {"unscreened_plasma_energy_of_free_electrons_eV": 6.38, "least_unscreened_plasma_energy_over_polarisations_eV": 5.59, "polarisation_of_plasmon_and_onset": "along c", "lowest_plasmon_eV": 23.23, "interband_onset_eV": null, "reflectance_percent": {"450 nm": 41, "550 nm": 31, "633 nm": 23, "650 nm": 23}, "permittivity_at_633_nm": {"ε1": 2.9, "ε2": 4.7}, "dip_in_reflectance": {"wavelength_nm": 640, "reflectance_percent": 23}, "interband_ε2": {"0.5 eV": 37, "0.75 eV": 10, "1 eV": 4.4, "1.25 eV": 2.9, "1.5 eV": 2.3, "2 eV": 4.4, "3 eV": 14, "5 eV": 6.5}, "colour_CIELAB": {"L*": 62, "a*": -4, "b*": -14, "C*": 14}, "sunlight_absorbed_by_an_opaque_piece_percent": 41, "daylight_through_a_10_nm_film_percent": 49, "width_of_hyperbolic_range_eV": 0.0, "absorption_of_a_small_sphere_in_water_um2_per_um3": {"400 to 700 nm": 14, "700 to 1350 nm": 14}, "mean_interband_ε2_from_800_to_2500_nm": 8.3}, "ground_state": {"method": "r²SCAN", "program": "dft", "energy_above_hull_meV_per_atom": 0, "magnetic_order": "none"}, "notes_on_the_results": {"notes": ["The DFT code found the electrons' ground state again for the spectrum, with its own PAW datasets, at the structure that an earlier build had relaxed. The spectrum's ε₁ includes, at each photon energy, the part from the empty bands above those that are summed, and from the atoms' cores where their datasets allow that.", "The free electrons' plasma energy is 6.38 eV (6.6 along a, 5.6 along b and 6.9 along c). The plasmon is given for light polarised along c, where the crystal conducts best. That polarisation's ε₁ first rises through zero at 1.79 eV, but with an ε₂ of 4.3 that is too damped to count as a plasmon. With such a loss a zero counts only if its width is under a fifth of its energy, and this one's width is 0.44 eV. The lowest zero that is sharp, or has little loss, is the plasmon at 23.23 eV. By axis, the lowest plasmons are: none under 8 eV (a zero at 1.81 eV is too damped) along a, 1.82 eV along b and none under 8 eV (a zero at 1.79 eV is too damped) along c.", "Up to 8 eV, the mean ε₂ of the transitions between bands has local peaks of 15 at 3.0 eV and 11 at 7.2 eV. For light polarised along c, the ε₂ of the transitions between bands is already over 1 at 0.3 eV, the lowest energy that is looked at, so no onset is given. A clear window, in which it stays under 1 just above the plasmon, is looked for only where the plasmon lies under 5 eV.", "At 633 nm, depending on the polarisation, it reflects 23% along a, 22% along b and 24% along c, a contrast of 2 points.", "Between 0.5 and 5 eV, a small sphere of it in water absorbs with its most prominent peak at 1.67 eV, where its cross-section for each volume is 50 μm² per μm³ and ε is −4.1 + 3.1i for the polarisation that absorbs most. By 5 eV that cross-section has risen further, to 64. The sphere's plasmon needs ε₁ near −3.5 and a small ε₂.", "From 7.42 eV to 7.80 eV, ε₁ is negative for one polarisation and positive for another, and that is the widest of several such stretches. But to count as hyperbolic it has to be larger in size than ε₂ in both, and no such range is 0.05 eV wide. Within that stretch it comes nearest at 7.56 eV, where ε is 0.15 + 9.3i along a, 1.2 + 9.3i along b and −0.92 + 9.1i along c."]}, "run_times": {"this_property": ["r²SCAN single point with independent-particle optics (6 atoms, 720 k-points, 42 empty bands, k·p interpolation between 180 of the k-points): 35 s on 16 vCPUs (Intel Xeon)."]}}